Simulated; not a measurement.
{"formula": "TlGa3I4", "space_group": "Cmmm", "property": "relaxed structure and formation energy", "method": {"name": "r²SCAN+rVV10", "program": "our DFT code"}, "notes": ["A learned potential took the relaxation's first steps, and DFT finished it. No distortion of lower symmetry was looked for, except any that an order of spins or orbitals brings, so the crystal may be unstable against one.", "The values with spin–orbit coupling rest on a further run, with no atom moved. All the others leave it out. In our tests on six compounds, our DFT code and VASP differed by 0.01 eV per atom on average in the coupling's effect on the formation energy.", "The hull is built from a list of measured and predicted phases of these elements, in the same method. Most of those were relaxed by a learned potential and then loosely by DFT, which in a few left the potential's cell as it was.", "Without spin–orbit coupling, which lowers free atoms of Tl, Pb, Bi and Po, the cohesive energy is too high.", "A label such as Ga1 counts that element's sites, in the structure's order.", "The formation energy is relative to hcp Tl, α-Ga and solid I₂.", "Our list of phases has no other structure of this formula, so none was compared.", "Without spin–orbit coupling, the gap in r²SCAN+rVV10 of a halide of Tl or Pb is typically about 10% too narrow.", "With spin–orbit coupling a gap in r²SCAN+rVV10 is usually too narrow, so it needn't be nearer the real one than the gap without."], "values": {"formation_energy_eV_per_atom": -0.37, "energy_above_hull_meV_per_atom": 126, "cohesive_energy_eV_per_atom": 2.53, "band_gap_eV": 1.53, "gap_is_direct": true, "least_direct_gap_eV": 1.53, "density_g_per_cm3": 5.27, "volume_Å3_per_atom": 36.3, "magnetic_order": "none", "formation_energy_with_spin_orbit_eV_per_atom": -0.342, "band_gap_with_spin_orbit_eV": 1.38, "least_direct_gap_with_spin_orbit_eV": 1.38, "dimensions_of_bonding": 3, "is_polar": false, "nearest_neighbours_Å": {"Ga–I": 3.22, "Tl–I": 3.4}, "neighbours": {"Tl": "6 I (2 at 3.40 and 4 at 3.41 Å) [TlI₆ octahedron, angles 86 to 94°]", "Ga1": "6 I at 3.22 Å [GaI₆ octahedron]", "Ga2": "6 I at 3.31 Å [GaI₆ octahedron, angles 87 to 93°]", "I1": "4 Ga (2 at 3.22 and 2 at 3.31 Å) and 2 Tl at 3.41 Å", "I2": "5 Ga (1 at 3.22 and 4 at 3.31 Å) and 1 Tl at 3.40 Å"}, "lowest_mixture_of_other_formulas": [{"formula": "TlGaI3", "space_group": "P2_1/c", "share_of_atoms": 0.625, "formation_energy_eV_per_atom": -0.645, "structure_is_from": "Alexandria"}, {"formula": "GaI2", "space_group": "C2/m", "share_of_atoms": 0.188, "formation_energy_eV_per_atom": -0.499, "structure_is_by_analogy": true}, {"formula": "Ga", "share_of_atoms": 0.188}], "energy_above_that_mixture_meV_per_atom": 126}, "structure": {"cell": {"a": 9.4, "b": 13.246, "c": 4.665}, "sites": [["Tl", "2a", 0, 0, 0], ["Ga", "2b", 0.5, 0, 0], ["Ga", "4f", 0.25, 0.25, 0.5], ["I", "4h", 0.264, 0, 0.5], ["I", "4i", 0, 0.2568, 0]], "relaxed_in": "r²SCAN+rVV10", "before_relaxation": {"source": "a calculated one from the Alexandria database", "space_group": "Cmmm", "cell": {"a": 9.562, "b": 13.504, "c": 4.767}, "sites": [["Tl", "2a", 0, 0, 0], ["Ga", "2b", 0.5, 0, 0], ["Ga", "4f", 0.25, 0.25, 0.5], ["I", "4h", 0.2638, 0, 0.5], ["I", "4i", 0, 0.2568, 0]]}}, "notes_on_the_results": {"notes": ["Through its 6 I, Tl shares edges with 2 Tl and 10 Ga, and corners with 6 Ga. Through its 6 I, Ga1 shares edges with 2 Tl and 10 Ga, and corners with 6 Tl. Through its 6 I, Ga2 shares edges with 4 Tl and 8 Ga, and corners with 6 Ga (Ga–I–Ga 175 to 177°).", "The GaI₂ in the mixture lies 15 meV per atom below a measured form, which is in space group R3c (COD 1537330).", "No moments survive from a start with parallel spins.", "The band gap is direct, at the zone-boundary point k = (0, 1, 0.5). Here k is in the reciprocal axes of the conventional cell."], "on_the_method": {"known_error": "On compounds with a large volume per atom in our tests, it missed measured formation enthalpies by 0.06 eV per atom and volumes by 1.7% on average. Its competing phases and elements may have used any of our builds. Put on one zero, their energies agreed within 0.13 meV per atom in nine of ten, but about one magnetic run in fifty ended in another state."}}, "run_times": {"relaxation_and_ground_state": ["The learned potential PET-MAD, first guess at the structure, which DFT may not use (8 atoms): 14 s on 4 vCPUs (AMD EPYC).", "Our DFT code, r²SCAN+rVV10 single point, 2 runs (8 atoms): 4 s (24 k-points) and 17 s (32 k-points, spin-polarised) on 4 vCPUs.", "Our DFT code, r²SCAN+rVV10 relaxation (8 atoms, 32 k-points, 5 steps): 32 s on 4 vCPUs (Intel Xeon).", "Our DFT code, r²SCAN+rVV10 relaxation (8 atoms, 120 k-points, 4 steps): 13 s on 16 vCPUs (Intel Xeon).", "Our DFT code, r²SCAN+rVV10 single point with band energies (8 atoms, 32 k-points, bands at 79 k-points): 7 s on 16 vCPUs (Intel Xeon).", "Our DFT code, r²SCAN+rVV10 single point with band energies (8 atoms, 32 k-points, bands at 27 k-points): 16 s on 4 vCPUs (Intel Xeon).", "Our DFT code, r²SCAN+rVV10+SOC single point with band energies, 2 runs (8 atoms, 24 k-points): 10 s (bands at 9 k-points) and 12 s (with a search for the band edges over many further k-points) on 16 vCPUs (Intel Xeon).", "Together these used 17 vCPU-minutes."]}}